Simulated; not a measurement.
{"material": "amorphous Hf₀.₇Lu₀.₃O₁.₈₅ on monolayer MoSe₂", "family": "amorphous insulators on monolayer channels", "design": {"channel": "MoSe2", "host": "Hf", "guest": "Lu", "share": 0.3, "nitrogen": 0}, "what": "one periodic stack of amorphous Hf₀.₇Lu₀.₃O₁.₈₅ and monolayer MoSe₂, with two interfaces", "formula": "Hf28Lu12Mo12H8O78Se24", "method": "A stack is periodic, with one perfect trigonal prismatic sheet of 12 formula units between the two faces of a film of the insulator. The film was melted and quenched alone by the learned potential PET-MAD, with every mass set to 25 u, and four hydrogens on each face, which extra anions balance (two H₂O in an oxide). Restraints kept it within 21 Å, the anions apart, and each hydrogen on an anion near its face. That potential, with D3's dispersion, laid the sheet on the film and set the stack's height. Then r²SCAN+rVV10 relaxed its atoms for up to about eight steps at Γ, and r²SCAN at one other k-point lined up the sheet and the film's middle by the potentials at their atoms. The insulator's edges are medians over 6 cells of the glass alone, which PET-MAD quenched and r²SCAN relaxed. They are from PBE0 with 1/ε∞ of exact exchange, in one snapshot of PET-MAD's zero-point and 300 K vibrations. The sheet is cut from the 2H crystal, as r²SCAN+rVV10 relaxes that. Its edges are the free sheet's in HSE06, each moved as spin–orbit coupling moves r²SCAN's. The code is our DFT code, but for the crystal, the spin–orbit shifts and the glass's ε∞, which are VASP's.", "check_against_measurements": {"summary": "This method failed its check, against 20 barriers for holes by photoemission on MoS₂ and WS₂ of one or more layers. A change of insulator was 1.31 eV off (root mean square), where 0.5 was allowed and predicting no change gives 1.28. The values were 1.0 eV off, and the worst, one each of TiO₂ and ZnO, 2.5 eV. Three changes of channel on silica were 0.95 eV off, against 0.57. Six conduction edges by internal photoemission were from 0.4 eV too low to 1.4 eV too high. These figures are from before hydrogen was tethered to the anions in the melt. The channel's gap, which the barrier for electrons subtracts, is unchecked, as are the density, the permittivity and the bonds.", "properties": {}}, "caveats": ["The barriers rest on the dipoles of the film's faces, which the potential and the assumed amount of hydrogen set, and the standard errors leave that out. The potential feels no long-range field, and nothing keeps a film unpolarised. So a stack's barriers are for the film's middle, between faces whose own can differ by 2 eV. An insulator that is grown on a sheet may meet it quite differently, and its screening of the sheet's gap isn't included.", "A stack has a gap if r²SCAN gives it over 0.3 eV at its one k-point. The others are averaged in, and the mean is unsound if they are the majority.", "By our own rule, a cell is partly crystallised if its cations' strongest Bragg peak is over half a perfect crystal's. Glassy ones have 0.15 to 0.4 of it, and some lie between.", "The hybrid's gaps of these glasses can miss those of real films by about 2 eV either way. Silica's is 9.9 eV against a measured 8.9 (Afanas'ev and Stesmans, 2000).", "The quick quench leaves defects in some films, such as molecules of water, or silicon with under four anions."], "this_stack": {"electron_barrier_ev": 2.065, "hole_barrier_ev": 2.237, "r2scan_gap_at_one_k_point_ev": 1.976}, "mean_of_all_stacks": {"electron_barrier_ev": 2.2, "hole_barrier_ev": 2.101, "percent_with_a_gap": 100.0}, "partly_crystallised": false, "strongest_bragg_peak_of_the_cations": 0.25, "closest_pair_across_without_hydrogen": {"atoms": "Se–O", "angstrom": 2.83}, "hydrogens_on_no_anion": 0, "oxygens_with_two_or_more_hydrogens": 0, "quench_ps": 14.4, "structure_from_learned_potential": {"lattice_angstrom": [[11.46, 0.0, 0.0], [-5.73, 9.924, 0.0], [0.0, 0.0, 23.216]], "sites_fractional": [["Mo", 0.1227, 0.6253, 0.0804], ["Se", 0.7871, 0.2915, 0.0075], ["Se", 0.7886, 0.2932, 0.1505], ["Mo", 0.288, 0.9581, 0.0806], ["Se", 0.9579, 0.6262, 0.0086], ["Se", 0.9536, 0.6246, 0.1495], ["Mo", 0.12, 0.1239, 0.0776], ["Se", 0.7891, 0.7917, 0.0077], ["Se", 0.7894, 0.7926, 0.1504], ["Mo", 0.2877, 0.458, 0.0797], ["Se", 0.9538, 0.1258, 0.0071], ["Se", 0.9558, 0.126, 0.1498], ["Mo", 0.4564, 0.7927, 0.0803], ["Se", 0.1224, 0.4595, 0.0082], ["Se", 0.1205, 0.4572, 0.1516], ["Mo", 0.4537, 0.2905, 0.0795], ["Se", 0.1235, 0.9579, 0.0075], ["Se", 0.1211, 0.9602, 0.1508], ["Mo", 0.6222, 0.6254, 0.0792], ["Se", 0.2891, 0.2929, 0.0072], ["Se", 0.284, 0.2875, 0.1484], ["Mo", 0.7894, 0.9594, 0.0792], ["Se", 0.4548, 0.6256, 0.0086], ["Se", 0.4556, 0.625, 0.1505], ["Mo", 0.6219, 0.1252, 0.08], ["Se", 0.2892, 0.7911, 0.0097], ["Se", 0.2891, 0.7923, 0.152], ["Mo", 0.788, 0.4582, 0.0784], ["Se", 0.4536, 0.1225, 0.0096], ["Se", 0.455, 0.126, 0.1516], ["Mo", 0.9565, 0.7933, 0.0791], ["Se", 0.6191, 0.4575, 0.0083], ["Se", 0.6223, 0.4579, 0.1498], ["Mo", 0.9547, 0.2921, 0.0791], ["Se", 0.6224, 0.9588, 0.0089], ["Se", 0.6235, 0.9596, 0.1512], ["O", 0.6961, 0.832, 0.3673], ["O", 0.2318, 0.98, 0.4258], ["Lu", 0.345, 0.3102, 0.6541], ["O", 0.8172, 0.02, 0.4923], ["O", 0.9847, 0.1289, 0.3949], ["Hf", 0.4221, 0.6065, 0.6215], ["Hf", 0.5875, 0.7927, 0.8372], ["O", 0.9011, 0.054, 0.6136], ["Hf", 0.5447, 0.9417, 0.6933], ["Hf", 0.7607, 0.66, 0.8551], ["Lu", 0.4863, 0.08, 0.5789], ["O", 0.1036, 0.9957, 0.5825], ["Lu", 0.6048, 0.6015, 0.3945], ["O", 0.0528, 0.6885, 0.6801], ["Lu", 0.7218, 0.3678, 0.3789], ["O", 0.046, 0.5097, 0.5705], ["O", 0.0145, 0.7158, 0.4643], ["Hf", 0.7278, 0.8672, 0.6158], ["O", 0.6542, 0.6932, 0.7748], ["O", 0.84, 0.3917, 0.8003], ["O", 0.2273, 0.4142, 0.6192], ["O", 0.6855, 0.9561, 0.7616], ["O", 0.5839, 0.6476, 0.883], ["O", 0.9453, 0.1045, 0.7688], ["Lu", 0.2059, 0.7297, 0.6111], ["O", 0.4256, 0.5493, 0.3444], ["Hf", 0.3882, 0.228, 0.8193], ["O", 0.5503, 0.3919, 0.3518], ["O", 0.6491, 0.9948, 0.614], ["Lu", 0.0062, 0.3328, 0.3948], ["O", 0.0159, 0.6936, 0.2868], ["Hf", 0.1539, 0.4288, 0.5366], ["O", 0.566, 0.4683, 0.4679], ["Lu", 0.8136, 0.19, 0.7749], ["O", 0.8107, 0.8273, 0.682], ["O", 0.4026, 0.6424, 0.7965], ["O", 0.7693, 0.459, 0.6965], ["O", 0.1106, 0.6254, 0.3742], ["O", 0.9676, 0.258, 0.5399], ["Hf", 0.1271, 0.4161, 0.6921], ["O", 0.0317, 0.9197, 0.7483], ["O", 0.2275, 0.1616, 0.3153], ["O", 0.284, 0.9198, 0.8827], ["Hf", 0.3022, 0.6124, 0.3852], ["O", 0.3001, 0.8968, 0.5288], ["O", 0.5743, 0.2037, 0.7853], ["Hf", 0.1223, 0.2354, 0.8065], ["O", 0.5999, 0.1599, 0.4144], ["O", 0.3205, 0.0386, 0.7913], ["O", 0.5165, 0.8936, 0.8786], ["O", 0.4906, 0.2032, 0.8837], ["O", 0.9337, 0.3037, 0.692], ["Hf", 0.3735, 0.3567, 0.3265], ["O", 0.31, 0.6393, 0.5591], ["O", 0.9823, 0.8888, 0.3726], ["O", 0.4457, 0.5087, 0.689], ["O", 0.1365, 0.7365, 0.7935], ["O", 0.3776, 0.819, 0.4209], ["O", 0.5468, 0.9958, 0.5033], ["O", 0.1055, 0.5057, 0.7622], ["O", 0.8196, 0.7755, 0.5766], ["Hf", 0.4196, 0.0071, 0.4441], ["Lu", 0.4591, 0.7792, 0.4995], ["Hf", 0.8501, 0.9239, 0.4265], ["O", 0.6956, 0.1555, 0.8619], ["O", 0.4627, 0.4614, 0.5729], ["O", 0.475, 0.2281, 0.6365], ["O", 0.8053, 0.585, 0.3804], ["Hf", 0.1456, 0.0874, 0.3885], ["Hf", 0.2728, 0.6937, 0.7615], ["O", 0.979, 0.8014, 0.8819], ["Hf", 0.8452, 0.9012, 0.7617], ["O", 0.7692, 0.5214, 0.5482], ["O", 0.997, 0.2875, 0.8458], ["O", 0.44, 0.3123, 0.7367], ["Lu", 0.98, 0.8213, 0.6432], ["O", 0.4174, 0.1626, 0.5068], ["O", 0.7421, 0.7384, 0.4626], ["Hf", 0.1268, 0.8925, 0.512], ["O", 0.3245, 0.3699, 0.8242], ["Hf", 0.3905, 0.3169, 0.4959], ["O", 0.1743, 0.1113, 0.8406], ["Hf", 0.6903, 0.35, 0.8566], ["Hf", 0.6654, 0.6121, 0.5318], ["Hf", 0.6022, 0.2898, 0.7053], ["O", 0.8628, 0.3867, 0.4559], ["Lu", 0.0751, 0.5353, 0.2925], ["Hf", 0.9365, 0.5634, 0.7466], ["Hf", 0.4839, 0.516, 0.7743], ["O", 0.5744, 0.7258, 0.5621], ["O", 0.2, 0.2655, 0.5298], ["O", 0.1625, 0.4302, 0.3385], ["Lu", 0.7412, 0.1695, 0.4858], ["O", 0.4505, 0.635, 0.4443], ["O", 0.0296, 0.9902, 0.4757], ["O", 0.2739, 0.6301, 0.6778], ["O", 0.7835, 0.5204, 0.8991], ["O", 0.7969, 0.8663, 0.8467], ["O", 0.5494, 0.7742, 0.6681], ["O", 0.4261, 0.89, 0.7668], ["O", 0.6664, 0.1525, 0.6936], ["O", 0.6985, 0.2289, 0.5624], ["O", 0.3008, 0.6833, 0.2991], ["O", 0.3857, 0.913, 0.6445], ["O", 0.5961, 0.4439, 0.8198], ["O", 0.1862, 0.2947, 0.7233], ["Hf", 0.932, 0.547, 0.5154], ["Lu", 0.8197, 0.1951, 0.6189], ["Hf", 0.1278, 0.9022, 0.8165], ["O", 0.8661, 0.6648, 0.7846], ["O", 0.1688, 0.4759, 0.4538], ["Hf", 0.47, 0.0198, 0.8401], ["O", 0.0427, 0.7397, 0.5699], ["O", 0.889, 0.3736, 0.3329], ["O", 0.2987, 0.2731, 0.4189], ["O", 0.4244, 0.4067, 0.2451], ["Hf", 0.9946, 0.7161, 0.376], ["Hf", 0.0085, 0.0975, 0.5412], ["H", 0.6822, 0.8648, 0.3315], ["H", 0.4871, 0.5007, 0.2392], ["H", 0.9756, 0.7189, 0.2567], ["H", 0.3592, 0.6649, 0.2757], ["H", 0.0031, 0.7523, 0.9085], ["H", 0.2745, 0.8608, 0.9141], ["H", 0.0156, 0.3785, 0.8508], ["H", 0.7212, 0.1203, 0.8942]]}, "structure_after_r2scan": {"lattice_angstrom": [[11.46, 0.0, 0.0], [-5.73, 9.924, 0.0], [0.0, 0.0, 23.216]], "sites_fractional": [["Mo", 0.1223, 0.5537, 0.078], ["Se", 0.789, 0.2212, 0.0062], ["Se", 0.7883, 0.22, 0.1494], ["Mo", 0.2892, 0.8873, 0.078], ["Se", 0.956, 0.5541, 0.0067], ["Se", 0.956, 0.5522, 0.1505], ["Mo", 0.1214, 0.0547, 0.0776], ["Se", 0.7902, 0.7206, 0.0068], ["Se", 0.7877, 0.7201, 0.1496], ["Mo", 0.2889, 0.3871, 0.0779], ["Se", 0.9553, 0.0545, 0.0056], ["Se", 0.9553, 0.0543, 0.1495], ["Mo", 0.4561, 0.7218, 0.0759], ["Se", 0.1223, 0.3873, 0.0062], ["Se", 0.1224, 0.387, 0.1498], ["Mo", 0.4535, 0.2192, 0.0784], ["Se", 0.1219, 0.8867, 0.0076], ["Se", 0.1231, 0.8891, 0.1497], ["Mo", 0.6215, 0.5537, 0.0772], ["Se", 0.2886, 0.2205, 0.0058], ["Se", 0.2869, 0.2199, 0.1496], ["Mo", 0.7896, 0.8878, 0.0777], ["Se", 0.4545, 0.5525, 0.0051], ["Se", 0.4552, 0.5575, 0.1475], ["Mo", 0.6219, 0.0537, 0.0777], ["Se", 0.2874, 0.7204, 0.0053], ["Se", 0.2902, 0.7208, 0.1487], ["Mo", 0.7888, 0.3873, 0.078], ["Se", 0.455, 0.0538, 0.0064], ["Se", 0.4554, 0.0533, 0.1498], ["Mo", 0.9557, 0.7197, 0.079], ["Se", 0.6197, 0.3844, 0.0069], ["Se", 0.6215, 0.3868, 0.1491], ["Mo", 0.9553, 0.2206, 0.0778], ["Se", 0.6247, 0.8887, 0.0055], ["Se", 0.6216, 0.8866, 0.1488], ["O", 0.7043, 0.8575, 0.3658], ["O", 0.2384, 0.0104, 0.4267], ["Lu", 0.3371, 0.3205, 0.6541], ["O", 0.821, 0.0451, 0.4942], ["O", 0.9893, 0.1583, 0.3979], ["Hf", 0.4228, 0.6222, 0.6207], ["Hf", 0.5947, 0.8147, 0.8417], ["O", 0.901, 0.0802, 0.6148], ["Hf", 0.5374, 0.9545, 0.6965], ["Hf", 0.7633, 0.6797, 0.8579], ["Lu", 0.4866, 0.0941, 0.5801], ["O", 0.1127, 0.0305, 0.583], ["Lu", 0.6087, 0.6291, 0.3938], ["O", 0.0299, 0.7048, 0.6776], ["Lu", 0.7287, 0.3976, 0.3801], ["O", 0.047, 0.5385, 0.5695], ["O", 0.024, 0.7491, 0.4638], ["Hf", 0.725, 0.8925, 0.6151], ["O", 0.6536, 0.7094, 0.7798], ["O", 0.8286, 0.4107, 0.796], ["O", 0.2268, 0.436, 0.6183], ["O", 0.6803, 0.9722, 0.7648], ["O", 0.6053, 0.6843, 0.8936], ["O", 0.9415, 0.1273, 0.764], ["Lu", 0.1977, 0.7457, 0.6159], ["O", 0.4274, 0.5724, 0.3428], ["Hf", 0.3714, 0.229, 0.8156], ["O", 0.5572, 0.4223, 0.353], ["O", 0.6447, 0.0177, 0.6165], ["Lu", 0.0103, 0.361, 0.3958], ["O", 0.0151, 0.7189, 0.286], ["Hf", 0.1527, 0.4538, 0.5369], ["O", 0.5661, 0.4967, 0.4687], ["Lu", 0.8088, 0.2077, 0.7765], ["O", 0.8012, 0.8474, 0.6818], ["O", 0.4155, 0.6608, 0.8066], ["O", 0.7425, 0.4821, 0.6959], ["O", 0.1157, 0.6556, 0.3734], ["O", 0.9676, 0.2842, 0.5411], ["Hf", 0.1332, 0.4287, 0.6941], ["O", 0.0318, 0.9394, 0.7404], ["O", 0.2258, 0.1877, 0.3167], ["O", 0.2691, 0.9139, 0.8771], ["Hf", 0.3073, 0.6412, 0.3843], ["O", 0.3084, 0.9195, 0.5281], ["O", 0.5578, 0.2125, 0.785], ["Hf", 0.1194, 0.2612, 0.8032], ["O", 0.6067, 0.1913, 0.416], ["O", 0.3073, 0.0381, 0.7882], ["O", 0.5163, 0.9132, 0.8812], ["O", 0.4744, 0.2111, 0.8818], ["O", 0.9389, 0.3507, 0.6942], ["Hf", 0.378, 0.38, 0.3272], ["O", 0.309, 0.6619, 0.5634], ["O", 0.9873, 0.9182, 0.3734], ["O", 0.4241, 0.5223, 0.6926], ["O", 0.1182, 0.721, 0.7892], ["O", 0.3799, 0.848, 0.4199], ["O", 0.5545, 0.022, 0.5024], ["O", 0.1568, 0.4786, 0.7771], ["O", 0.8238, 0.8094, 0.5751], ["Hf", 0.4267, 0.0365, 0.4439], ["Lu", 0.4517, 0.8039, 0.501], ["Hf", 0.854, 0.9506, 0.4274], ["O", 0.688, 0.1742, 0.8607], ["O", 0.4664, 0.4859, 0.5753], ["O", 0.4675, 0.2362, 0.6377], ["O", 0.811, 0.6148, 0.3821], ["Hf", 0.1493, 0.1159, 0.3901], ["Hf", 0.2687, 0.6875, 0.771], ["O", 0.9824, 0.813, 0.8788], ["Hf", 0.8459, 0.9235, 0.7614], ["O", 0.7758, 0.5538, 0.5467], ["O", 0.9763, 0.2829, 0.8493], ["O", 0.4368, 0.3283, 0.736], ["Lu", 0.9813, 0.8563, 0.643], ["O", 0.4183, 0.1854, 0.5082], ["O", 0.7467, 0.7654, 0.4623], ["Hf", 0.1375, 0.9242, 0.5125], ["O", 0.3231, 0.3813, 0.823], ["Hf", 0.3942, 0.3414, 0.497], ["O", 0.1618, 0.1219, 0.8318], ["Hf", 0.6797, 0.365, 0.8556], ["Hf", 0.6702, 0.6421, 0.5311], ["Hf", 0.5928, 0.3007, 0.7054], ["O", 0.8686, 0.4168, 0.4564], ["Lu", 0.0769, 0.563, 0.2925], ["Hf", 0.912, 0.5823, 0.7415], ["Hf", 0.4818, 0.5313, 0.7752], ["O", 0.5737, 0.7495, 0.5613], ["O", 0.2023, 0.2931, 0.5283], ["O", 0.1643, 0.4579, 0.339], ["Lu", 0.7488, 0.1989, 0.4885], ["O", 0.4561, 0.6683, 0.4431], ["O", 0.033, 0.0155, 0.4769], ["O", 0.2531, 0.6424, 0.6859], ["O", 0.7799, 0.5318, 0.8994], ["O", 0.8073, 0.8906, 0.8459], ["O", 0.5424, 0.7909, 0.668], ["O", 0.416, 0.889, 0.7692], ["O", 0.6681, 0.1703, 0.6973], ["O", 0.7003, 0.2518, 0.5655], ["O", 0.3044, 0.7092, 0.2981], ["O", 0.3813, 0.9304, 0.6468], ["O", 0.5989, 0.468, 0.8197], ["O", 0.1757, 0.2855, 0.7159], ["Hf", 0.9389, 0.5807, 0.5145], ["Lu", 0.8209, 0.2203, 0.6232], ["Hf", 0.1144, 0.8991, 0.8086], ["O", 0.8738, 0.7037, 0.7835], ["O", 0.1738, 0.5064, 0.4545], ["Hf", 0.4609, 0.0283, 0.8403], ["O", 0.0494, 0.7727, 0.5699], ["O", 0.8928, 0.4016, 0.3334], ["O", 0.3068, 0.2999, 0.4195], ["O", 0.4318, 0.3986, 0.2448], ["Hf", 0.9997, 0.7465, 0.3759], ["Hf", 0.0107, 0.1232, 0.5421], ["H", 0.6987, 0.8891, 0.3282], ["H", 0.5237, 0.4688, 0.2391], ["H", 0.9741, 0.7442, 0.2561], ["H", 0.3646, 0.6946, 0.2742], ["H", 0.0179, 0.8149, 0.9167], ["H", 0.2536, 0.852, 0.9082], ["H", 0.0009, 0.3719, 0.8627], ["H", 0.7203, 0.1447, 0.893]]}, "definitions": "The barrier for holes is the channel's valence edge less the insulator's, and that for electrons is the insulator's conduction edge less the channel's. By our own rule, the glass's valence edge passes over one filled level for every 20 anions, which in oxides usually puts it 0.2 to 0.7 eV under the highest, and with nitrogen can put it further. Its conduction edge passes over up to as many empty levels that are spread over fewer than ten atoms.", "run_times": ["r²SCAN and HSE06 on the channel in our DFT code, 2 runs (3 to 12 atoms): 10 to 58 s each on 16 vCPUs (AMD EPYC).", "melt, quench and vibrations of the glass with PET-MAD, 6 runs (97 atoms): 1,562 to 2,015 s each on 4 vCPUs (AMD EPYC).", "r²SCAN relaxation of the glass in our DFT code, 6 runs (97 atoms): 125 to 621 s each on 16 vCPUs (AMD EPYC, Intel Xeon).", "levels of the glass in our DFT code, once with HSE06 and twice with dielectric-dependent PBE0, 6 runs (97 atoms): 399 to 731 s each on 16 vCPUs (AMD EPYC, Intel Xeon).", "melt and quench of the film with PET-MAD, 16 runs (126 atoms): 710 to 1,511 s each on 4 vCPUs (AMD EPYC, Intel Xeon).", "relaxation of the sheet on the film with PET-MAD and D3, 16 runs (162 atoms): 271 to 607 s each on 4 vCPUs (AMD EPYC, Intel Xeon).", "r²SCAN+rVV10 relaxation of the stack in our DFT code, 16 runs (162 atoms): 100 to 324 s each on 16 vCPUs (AMD EPYC, Intel Xeon)."]}